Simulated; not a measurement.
{"formula": "Cs2AgBiBr6", "space_group": "Fm-3m", "property": "the elastic constants, and the bulk, shear and Young's moduli", "method": {"name": "small strains, starting from the crystal as relaxed in optB88-vdW", "program": "VASP 6.6.1", "run_in": "optB88-vdW", "as_run": ["VASP strained the relaxed crystal, in optB88-vdW."], "in_general": "The cell is strained slightly along each independent direction, its atoms are relaxed, and the elastic constants are read from the stresses, in the ground state's own method and magnetic order. The moduli are Hill's means for a dense polycrystal at 0 K. They say how a perfect crystal gives at first, and nothing of when it yields or breaks. Our DFT code, VASP or ABINIT gives the forces and stresses, and our own scripts fit the constants to them. Outside our DFT code they also relax the atoms, and they correct VASP's stress for its cutoff."}, "notes": ["VASP strained the relaxed crystal, in optB88-vdW."], "values": {"bulk_modulus_in_GPa": 26, "shear_modulus_in_GPa": 10, "Young's_modulus_in_GPa": 26}, "structure": {"cell": {"a": 11.327}, "sites": [["Cs", "8c", 0.25, 0.25, 0.25], ["Ag", "4a", 0, 0, 0], ["Bi", "4b", 0.5, 0.5, 0.5], ["Br", "24e", 0.247, 0, 0]], "relaxed_in": "optB88-vdW", "starting_structure": "a calculated one from the Materials Project"}, "notes_on_the_results": {"notes": ["Elastic constants in GPa (atoms relaxed under strains of about 1%): C₁₁ = 44.8, C₁₂ = 16.2, C₄₄ = 7.5.", "A polycrystal, by Hill's mean: bulk modulus 25.7 GPa, shear modulus 9.7 GPa, Young's modulus 25.9 GPa, Poisson's ratio 0.33."]}, "run_times": {"this_calculation": ["The learned potential PET-OMat, finite-difference Hessian to precondition DFT's relaxation, 3 runs (10 atoms): 9 to 10 s each on 4 vCPUs (AMD EPYC), summing to 29 s.", "VASP, optB88-vdW relaxation in a fixed cell for the elastic constants, 3 runs (10 atoms, 4×4×4 k-mesh): from 71 s (1 step) to 4.1 min (3 steps) on 16 vCPUs (AMD EPYC), summing to 9.1 min.", "Together these used 2.4 vCPU-hours."]}}